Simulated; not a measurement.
{"formula": "La3YAl4", "space_group": "P4/mmm", "property": "relaxed structure and formation energy", "method": {"name": "r²SCAN", "program": "dft", "known_error": "On alloys and other crystals with few anions or none in our tests, it missed measured formation enthalpies by 0.05 eV per atom and volumes by 1.5% on average. Its competing phases and elements may have used any of our builds. Put on one zero, their energies agreed within 0.13 meV per atom in nine of ten, but about one magnetic run in fifty ended in another state."}, "notes": ["The hull is built from a list of measured and predicted phases of these elements, in the same method. Most of those were relaxed by a learned potential and then loosely by DFT, which in a few left the potential's cell as it was.", "In our tests the cohesive energies of 22 transition metals missed by 0.4 eV per atom on average, and a compound carries its elements' errors in proportion.", "The states at the Fermi level are averaged over about 0.1 eV.", "A label such as La1 counts that element's sites, in the structure's order.", "The formation energy is relative to double hcp La, hcp Y (ferromagnetic in r²SCAN, unlike the real metal; the moments lower that metal by about 40 meV per Y atom) and fcc Al.", "Our list of phases has no other structure of this formula, so none was compared."], "structure": {"cell": {"a": 3.752, "c": 15.119}, "sites": [["La", "1a", 0, 0, 0], ["La", "2g", 0, 0, 0.2577], ["Y", "1b", 0, 0, 0.5], ["Al", "2h", 0.5, 0.5, 0.1291], ["Al", "2h", 0.5, 0.5, 0.3918]], "relaxed_in": "r²SCAN", "before_relaxation": {"source": "a calculated one from the Alexandria database", "space_group": "P4/mmm", "cell": {"a": 3.747, "c": 15.054}, "sites": [["La", "1a", 0, 0, 0], ["La", "2g", 0, 0, 0.2564], ["Y", "1b", 0, 0, 0.5], ["Al", "2h", 0.5, 0.5, 0.1278], ["Al", "2h", 0.5, 0.5, 0.3897]]}}, "values": {"formation_energy_eV_per_atom": -0.397, "energy_above_hull_meV_per_atom": 72, "cohesive_energy_eV_per_atom": 4.18, "band_gap_eV": 0.0, "states_at_fermi_level_per_eV_per_atom": 0.29, "unenhanced_sommerfeld_coefficient_mJ_per_K2_per_mol_of_atoms": 0.69, "density_g_per_cm3": 4.79, "volume_Å3_per_atom": 26.6, "magnetic_order": "none", "dimensions_of_bonding": 3, "is_polar": false, "nearest_neighbours_Å": {"Y–Al": 3.12, "La–Al": 3.29}, "neighbours": {"La1": "8 Al at 3.29 Å and 6 La (4 at 3.75 and 2 at 3.90 Å)", "La2": "8 Al (4 at 3.29 and 4 at 3.34 Å), 1 Y at 3.66 Å and 5 La (4 at 3.75 and 1 at 3.90 Å)", "Y": "8 Al at 3.12 Å and 2 La at 3.66 Å", "Al1": "8 La at 3.29 Å", "Al2": "4 Y at 3.12 Å, 1 Al at 3.27 Å and 4 La at 3.34 Å"}, "shortest_distances_of_other_pairs_Å": {"Y–Y": 3.75}, "lowest_mixture_of_other_formulas": [{"formula": "LaAl", "space_group": "Cmcm", "share_of_atoms": 0.75, "formation_energy_eV_per_atom": -0.466, "structure_is_from": "the Materials Project"}, {"formula": "YAl", "space_group": "Pbcm", "share_of_atoms": 0.25, "formation_energy_eV_per_atom": -0.479, "structure_is_by_analogy": true}], "energy_above_that_mixture_meV_per_atom": 72}, "notes_on_the_results": {"notes": ["DFT reaches this structure both by itself and after a learned potential has taken the relaxation's first steps. No distortion of lower symmetry was looked for, except any that an order of spins or orbitals brings, so the crystal may be unstable against one.", "No lower state came from starting with parallel spins.", "Its electrons could fill whole bands, but these overlap the next by at least 1.38 eV."]}, "run_times": {"relaxation_and_ground_state": ["The learned potential PET-MAD, first guess at the structure, which DFT may not use (8 atoms): 12 s on 4 vCPUs (Intel Xeon).", "r²SCAN single point, 6 runs (8 atoms): from 8 s (196 k-points, light settings) to 24 s (50 k-points, spin-polarised) on 4 vCPUs (AMD EPYC), summing to 85 s.", "r²SCAN relaxation (8 atoms, 256 k-points, 9 steps): 16 s on 16 vCPUs (AMD EPYC).", "r²SCAN relaxation, 2 runs (8 atoms, 3 steps): 10 s (72 k-points) and 15 s (196 k-points) on 4 vCPUs (AMD EPYC).", "r²SCAN single point with band energies (8 atoms, 256 k-points, bands at 123 k-points): 8 s on 16 vCPUs (AMD EPYC).", "Together these used 15 vCPU-minutes."]}}